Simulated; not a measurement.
{"formula": "Fr2NaMoBr6", "space_group": "Fm-3m", "property": "refractive index and optical absorption", "method": {"name": "r²SCAN+U+rVV10 by independent particles, moved to HSE06's gap, without excitons, local fields, phonons or spin–orbit coupling", "program": "dft", "known_error": "We have no test on magnets, and in our tests on 54 other crystals with direct gaps over 1.2 eV, it missed the refractive index measured below the gap by 3% on average."}, "notes": ["In a magnet one shift for all transitions is crude, and those within an ion's own shell, which colour many such crystals, are missing. Its magnetic order, with its orbitals, has less symmetry than the given structure, and so adds to any difference between polarisations. Domains, or warmth, would average that part out.", "Spin–orbit coupling, which is left out, may change the gap and this spectrum.", "The onsets share the error of HSE06's gap. In our one test on a magnet of a 4d or 5d metal HSE06's gap was about 2 eV wider than the measured one, and in 44 magnetic insulators of 3d metals it missed by 0.7 eV on average.", "The remaining notes are on the crystal's structure and ground state.", "Nearly all the compounds of Fr from which the hull is built are copies of like elements' compounds, so a missing competing phase is likelier than usual.", "r²SCAN+U+rVV10 can choose the wrong magnetic order, or give one to a crystal that really has none."], "caution": "Some of these results are doubtful; see the notes after them.", "values": {"refractive_index_at_long_wavelengths": 1.91, "electronic_permittivity": 3.64, "refractive_index_at_589_nm": 1.97, "abbe_number": 21, "onset_of_direct_absorption_at_1_per_μm_eV": 3.69, "onset_above_band_gap_eV": 0.6, "onset_of_direct_absorption_at_10_per_μm_eV": 4.11, "direct_absorption_at_589_nm_per_μm": 0, "efficiency_of_an_ideal_solar_cell_0.5_μm_thick_by_direct_absorption_percent": 0.6}, "structure": {"cell": {"a": 10.996}, "sites": [["Fr", "8c", 0.25, 0.25, 0.25], ["Na", "4a", 0, 0, 0], ["Mo", "4b", 0.5, 0.5, 0.5], ["Br", "24e", 0.2615, 0, 0]], "relaxed_in": "r²SCAN+U+rVV10 (U = 2.7 eV on Mo)", "starting_structure": "a guess, made by putting other elements into another crystal's structure, with its cell estimated from like compounds, by learned potentials and a fit to DFT's volumes"}, "ground_state": {"method": "r²SCAN+U+rVV10", "program": "dft", "energy_above_hull_meV_per_atom": 0, "magnetic_order": "antiferromagnetic"}, "notes_on_the_results": {"notes": ["Every transition is moved up by 0.16 eV, which makes the least direct gap 3.09 eV, as in HSE06. That is also its band gap.", "The transition across r²SCAN+U+rVV10's least direct gap is forbidden or nearly so: its Kane energy 2|p|²/m is under 0.01 eV. The first transition at that point whose mean Kane energy is 1 eV or more lies 0.83 eV higher.", "Direct absorption that is under 1 per μm, but can still matter in a thick piece, begins at the least direct gap of 3.09 eV.", "Some polarisation reaches 1 per μm at 3.66 eV, and at 3.84 eV all of them do, a spread of 0.18 eV. In between, the strongest absorption falls back to 1.5 per μm, at 3.83 eV.", "Up to 10 eV, the mean ε₂, smoothed by 0.1 eV, has peaks of 1.9 at 4.3 eV, 4.5 at 5.7 eV, 4.0 at 8.1 eV and 3.8 at 9.3 eV.", "Sunlight (AM1.5G) offers 1.4 mA/cm² above the band gap of 3.09 eV, of which a film 500 nm thick on a mirror, with no reflection at its front, absorbs 0.3. With only the radiative loss of a perfect absorber with that gap, a film's efficiency would be 0.6%.", "The order of its spins splits polarisations that the given structure makes alike, so the spread of the onsets is unsure, and the birefringence may owe something to that order.", "The remaining notes are on the crystal's structure and ground state.", "The gap in r²SCAN+U+rVV10 may be too narrow, but a U on Mo or W can also open a gap in a crystal that is really a metal."]}, "run_times": {"this_property": ["HSE06 single point with band energies (20 atoms, 8 k-points, bands at 1 k-point, spin-polarised): 36 s on 32 vCPUs (Intel Xeon).", "PBEsol+U single point (20 atoms, 4 k-points, spin-polarised): 28 s on 4 vCPUs (Intel Xeon).", "HSE06 single point (20 atoms, 8 k-points, spin-polarised): 30 s on 32 vCPUs (Intel Xeon).", "r²SCAN+U+rVV10 single point with independent-particle optics, 2 runs (20 atoms, 64 k-points, spin-polarised): 75 s (1 k-point for the optics, 57 empty bands) and 26 min (124 empty bands, k·p interpolation between the k-points) on 16 vCPUs (Intel Xeon).", "Together these used 7.9 vCPU-hours."]}}